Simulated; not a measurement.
{"formula": "AgSnO(AsO4)", "space_group": "C2/c", "property": "point defect", "of": {"defect": "interstitial H"}, "method": {"name": "HSE06 supercell at one k-point, with the atoms held where r²SCAN left them after a search in PBEsol, and corrected for its size", "program": "VASP 6.6.1, with our DFT code for the band gap and the permittivities, and pydefect 0.10.1 for the correction", "known_error": "Hydrogen's levels were 0.09 eV from measured ones on average in eight semiconductors."}, "notes": ["Charges from +1 to −1 were calculated, in a supercell of 80 atoms whose images lie 10.4 Å apart. There, at one mean-value k-point, away from Γ, VASP relaxed eleven defect structures with PBEsol, and then, with r²SCAN, the best at each charge that the defect held. A relaxation stops, often at its first step in the second functional, once it is predicted to gain under 4 meV more in the first or 8 meV in the second, and that gain is counted. One that runs out of steps may have up to 50 meV left. The size correction (after Kumagai and Oba) uses a static permittivity of 9.2 to 11.6 by axis.", "Only its likeliest places were calculated, so a lower one may have been missed. Only the nearest neighbours are listed, so longer bonds may be left out.", "A shallow level's depth isn't the hybrid's own, since the model takes its mass and permittivity from the study in r²SCAN.", "The remaining notes are on the crystal's structure and ground state.", "r²SCAN puts Cu's and Ag's filled d levels too high, so such a compound's gap is typically 0.8 to 1.5 eV too narrow, and can close."], "caution": "Some of these results are doubtful; see the notes after them.", "structure": {"cell": {"a": 6.998, "b": 9.05, "c": 7.32, "beta": 114.95}, "sites": [["Ag", "4e", 0, 0.3321, 0.25], ["Sn", "4a", 0, 0, 0], ["As", "4e", 0, 0.6819, 0.25], ["O", "4e", 0, 0.0788, 0.25], ["O", "8f", 0.1032, 0.2114, 0.6235], ["O", "8f", 0.1838, 0.4315, 0.9159]], "relaxed_in": "r²SCAN", "starting_structure": "a calculated one from the Alexandria database"}, "values": {"host_band_gap_eV": 2.3, "stable_charges": [1, 0], "transition_levels": [{"charges": "+1/0", "above_valence_band_eV": 2.25, "below_conduction_band_eV": 0.04, "kind": "shallow donor"}]}, "ground_state": {"method": "r²SCAN", "program": "our DFT code", "energy_above_hull_meV_per_atom": 2, "magnetic_order": "none"}, "notes_on_the_results": {"notes": ["VASP then ran HSE06 on two of the defect's structures and on the perfect cell, with the atoms held. Those are the states that were stable in r²SCAN or might become so, and the hybrid hasn't tested any other charge. The valence-band top is the perfect cell's highest level, moved by r²SCAN's step from its k-point to the true top, and the gap of 2.3 eV is HSE06's by our DFT code. These values leave out spin–orbit coupling, which narrows the ground state's gap by 0.05 eV.", "As the Fermi level rises through the gap, the defect's charge goes from +1 to 0. (+1/0) is shallow: no deeper state of its electron was found, and a hydrogen-like model with a calculated band mass of 0.32 free-electron masses binds it by roughly 0.043 eV. No negative state was found to be stable in the gap.", "Counting from the valence-band top, the study from r²SCAN's energies, in the same gap, has (+1/0) shallow, about 0.043 eV from the conduction-band bottom by a hydrogen-like model.", "At a charge of +1, it has 1 O at 1.00 Å.", "In HSE06 some of the charge is in a band at a charge of 0, so that state is left out.", "These further numbers aren't settled. A state at a charge of 0 isn't counted, since some of the charge is in a band. If it is counted, then by HSE06's own states, at +1 and 0, (+1/0) lies 0.32 eV inside the conduction band. The energy of so spread an electron depends on the cell. At its one k-point, the perfect crystal's lowest empty level lies 0.59 eV above the conduction-band bottom, and the electron gains up to 0.12 eV by exchange with itself."]}, "run_times": {"this_property": ["Our DFT code, r²SCAN single point (16 atoms, 45 k-points): 6 s on 4 vCPUs (AMD EPYC).", "Our DFT code, HSE06 single point with band energies (16 atoms, 84 k-points, bands at 2 k-points): 1.9 min on 16 vCPUs (AMD EPYC).", "Our DFT code, r²SCAN single point with band energies (16 atoms, 100 k-points, bands at 4 k-points): 13 s on 4 vCPUs (AMD EPYC).", "Our DFT code, r²SCAN DFPT Γ-point phonons, permittivity and Born charges with their ground state (16 atoms, 120 k-points, further k-points of its own for the field's response): 1.8 min on 16 vCPUs (AMD EPYC).", "pydefect, finite-size charge corrections, 14 runs: 1 to 3 s each on 4 vCPUs (AMD EPYC), summing to 29 s.", "Its runs, timed or not, include those on the perfect crystal, and the semilocal search for the defect's structures."]}}